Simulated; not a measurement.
{"formula": "Mg2PtIn", "space_group": "P4/mmm", "property": "Bader charges", "method": {"name": "r²SCAN, with Bader's analysis of the density", "program": "our DFT code", "known_error": "In our tests on over 100 crystals, our DFT code's and VASP's mean charges of an element differed by 0.01 e in the median, and by about 0.3 e at most, in perchlorates, where our DFT code's match a calculation with all the electrons."}, "notes": ["A Bader charge is not an oxidation state: in a salt it's usually smaller, and in an alloy it also counts how the atoms share the space.", "Our own script averages the atoms' charges, and gives any maximum of the density on a bond between two like atoms of a non-metal or metalloid to those atoms.", "Electrons between the atoms, as in an electride, count as an atom's unless the density has a maximum there.", "The values leave out spin–orbit coupling."], "values": {"mean_charges_e": {"Mg": 1.58, "Pt": -2.16, "In": -0.99}, "mean_basin_volumes_Å3": {"Mg": 6.1, "Pt": 30.8, "In": 32.5}}, "structure": {"cell": {"a": 3.085, "c": 7.939}, "sites": [["Mg", "2g", 0, 0, 0.2052], ["Pt", "1c", 0.5, 0.5, 0], ["In", "1d", 0.5, 0.5, 0.5]], "relaxed_in": "r²SCAN", "starting_structure": "a calculated one from the Alexandria database"}, "ground_state": {"method": "r²SCAN", "program": "our DFT code", "energy_above_hull_meV_per_atom": 80, "magnetic_order": "none"}, "notes_on_the_results": {"notes": ["The remaining notes are on the crystal's structure and ground state.", "The crystal lies 80 meV per atom above another structure of this formula, one from our own calculations in space group P3m1."]}, "run_times": {"this_property": ["Our DFT code, r²SCAN single point with Bader charges (4 atoms, 2,700 k-points): 18 s on 4 vCPUs (Intel Xeon)."]}}